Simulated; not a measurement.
{"property": "core-level binding energies and their shifts (XPS)", "surface": "Ir(111), with a quarter layer of O in fcc hollows (2×2)", "species": "CF (carbon monofluoride), after a reaction on the surface. It is split into CO (with O from the slab, bonded to the surface's Ir) and F (bonded to the surface's Ir). Within the adsorbate 1 C–F bond opened. Within the slab 3 Ir–O bonds opened.", "structure_from": "r²SCAN+rVV10 in our DFT code relaxed it, after a search with a learned potential. That search was for the whole adsorbate and met this product on the way, so other products may lie lower, and the barrier to it wasn't calculated. In that functional it lies at -6.25 eV from the clean slab and the free adsorbate.", "series": ["Core levels of the products of the adsorption of CFx on Ir(111), with a quarter layer of O in fcc hollows (2×2), changing the number of F"], "slab": "The slab was cut from the bulk crystal, with 4 atomic layers. The lowest 2 are held at the bulk's places. Here its cell has 64 Ir, 4 O, C and F in all, on 1.02 nm², which makes 0.98 of the added species per nm².", "definition": "A binding energy is the energy that takes one electron out of that atom's core shell, with the other electrons relaxed and the nuclei held, as in the main line of an X-ray photoelectron spectrum (XPS). It counts from the Fermi level. For a shift from a gas, the clean face's work function is added. A shift is this line less the other, so that a positive one is a higher binding energy. Its initial-state part is the change in the depth of the shell's Kohn–Sham level without a hole, and its final-state part is the rest, which is negative where the hole is better screened. Satellites, multiplets and vibrations are left out.", "method": "Plane-wave PAW DFT in VASP 6.6.1, in r²SCAN, RPBE and PBEsol, all on that one structure, with a cutoff of 450 eV, real-space projectors, Gaussian smearing of 0.15 eV, a shifted 3×3 mesh, and the Coulomb kernel cut off across the vacuum. The PAW files are Ir, O, C and F. Each energy is the difference of two self-consistent total energies, with and without the hole (ΔSCF). The hole is spherical and has no spin, and the rest of the core is frozen. The runs have no spin. The electron goes to the Fermi level. Our own classical correction, for a charge and its mirror image with the calculated dipole, takes out the repulsion of the hole's periodic images. Charges are Bader's, from critic2, and count the hole's own. They're only a rough guide to a shift, since a hole makes its atom's basin swell, and the border between two atoms of one element moves easily. So a species' gain of Bader electrons overstates what the hole draws from the slab, most of all where its atom is bonded to the surface. A bond here is a distance within about 0.4 Å of the sum of two covalent radii.", "scale": "The calculation gives only differences, so each functional is made to match one measured line of each element, which no shift depends on: F 1s at 694.31 eV in HF gas (as given by Beach, 1985); C 1s at 290.84 eV in CH4 gas (as given by Wang and Chong, 2025); Ir 4f7/2 at 60.8 eV from the Fermi level in iridium (as given by the X-Ray Data Booklet); O 1s at 539.9 eV in H2O gas (as given by Ozaki et al., 2016).", "known_errors": "Our lab check was on faces of metals, clean and with atoms or small molecules. r²SCAN missed 19 measured shifts of the substrate's own top atoms by 0.07 eV on average, or 20% of their mean size (RPBE by 0.06 eV and PBEsol by 0.06 eV), and by 0.1 at most, and had the right sign in 15 of the 15 of 0.2 eV or more. It missed 34 binding energies by 0.20 eV on average, or 0.05% (RPBE by 0.26 eV and PBEsol by 0.27 eV), and by 0.7 at most. In a change of those from one species or surface to another it missed by 0.29 eV, or 23% of the changes' mean size. That met our own marks. It had no case like this one, with such a species on this sort of substrate, so these values' errors may be larger. On the molecules by which we chose the PAW files, r²SCAN's shifts differed on average from those of all-electron PySCF, whose whole core relaxes, by 0.03 eV for F (3%; 8 molecules; 0.01 eV in the final-state part alone), 0.05 eV for C (1%; 10 molecules; 0.03 eV in the final-state part alone) and 0.03 eV for O (2%; 8 molecules; 0.05 eV in the final-state part alone). No all-electron calculation has tested the frozen core of Ir. In tests on Al, Cu or Ru, a line moved by 0.02 eV on average and 0.07 at most with the holes twice as far apart, at the same coverage (6 holes, in PBEsol); by 0.01 eV on average and 0.02 at most with a finer k-mesh (6 holes, in PBEsol); by 0.04 eV on average and 0.14 at most with a cutoff of 600 eV and exact projectors (6 holes, in r²SCAN). At the top of a tall species the holes' distance moved one by 0.11 eV. No thicker slab of a metal was tested. No shift of a surface species from a free molecule was checked against measurements, and such a one also has the error of the face's vacuum level. The lines are for this coverage, and include the field of the species in the other cells. In three PBEsol tests outside metals, a quarter of the coverage moved a line by 0.14 to 0.37 eV, or 14 to 27% of the species' change to the vacuum level. A line also depends on its structure: bonds 0.02 Å shorter moved one molecule's Hf 4f by 0.22 eV.", "substrate": {"about": "Its own lines are of a hole in a supercell of 64 atoms of the bulk crystal, at the slab's calculated lattice. The scales' crystals have lattices of their own, so even a pure metal's line can differ a little from the one that sets its scale.", "binding_energy_eV": {"Ir 4f7/2": {"r²SCAN": 60.81, "RPBE": 60.81, "PBEsol": 60.81}}, "clean_face's_work_function_eV": {"r²SCAN": 5.71, "RPBE": 5.47, "PBEsol": 5.73}, "work_function_with_the_species_in_r²SCAN_eV": 6.16}, "lines": [{"line": "F 1s", "atom": "F1", "which_is": "F, bonded to Ir of the surface", "atoms_like_it_with_itself": 1, "bond_lengths_ang": {"surface Ir": [1.96]}, "height_over_the_clean_face's_outermost_heavy_atom_ang": 0.7, "binding_energy_eV": {"r²SCAN": 681.76, "RPBE": 681.88, "PBEsol": 681.97}, "shifts": [{"from": "free HF's F bonded to H", "eV": {"r²SCAN": -6.84, "RPBE": -6.96, "PBEsol": -6.61}, "initial-state_part_in_r²SCAN_eV": -0.94, "final-state_part_in_r²SCAN_eV": -5.9}], "in_r²SCAN": {"bader_charge_without_and_with_the_hole_e": [-0.59, 0.0], "species'_gain_of_bader_electrons_with_the_hole": 0.46, "correction_for_the_hole's_images_already_included_eV": -0.02}}, {"line": "C 1s", "atom": "C2", "which_is": "C, bonded to O and Ir of the surface", "atoms_like_it_with_itself": 1, "bond_lengths_ang": {"surface O": [1.14], "surface Ir": [1.85]}, "height_over_the_clean_face's_outermost_heavy_atom_ang": 0.8, "binding_energy_eV": {"r²SCAN": 286.01, "RPBE": 285.84, "PBEsol": 286.04}, "shifts": [{"from": "free CH4's C bonded to 4 H", "eV": {"r²SCAN": 0.89, "RPBE": 0.47, "PBEsol": 0.93}, "initial-state_part_in_r²SCAN_eV": 4.75, "final-state_part_in_r²SCAN_eV": -3.86}], "in_r²SCAN": {"bader_charge_without_and_with_the_hole_e": [1.06, 0.37], "species'_gain_of_bader_electrons_with_the_hole": 1.71, "correction_for_the_hole's_images_already_included_eV": -0.01}}, {"line": "Ir 4f7/2", "atom": "Ir3", "which_is": "surface Ir bonded to 9 Ir, and to F of the species", "atoms_like_it_with_itself": 1, "bond_lengths_ang": {"Ir": "2.67 to 2.75", "species F": [1.96]}, "height_over_the_clean_face's_outermost_heavy_atom_ang": -1.2, "binding_energy_eV": {"r²SCAN": 61.03, "RPBE": 61.02, "PBEsol": 61.03}, "shifts": [{"from": "the substrate's own line", "eV": {"r²SCAN": 0.22, "RPBE": 0.21, "PBEsol": 0.22}, "initial-state_part_in_r²SCAN_eV": 0.2, "final-state_part_in_r²SCAN_eV": 0.02}], "in_r²SCAN": {"bader_charge_without_and_with_the_hole_e": [0.33, 0.14], "correction_for_the_hole's_images_already_included_eV": 0.0}}, {"line": "O 1s", "atom": "O4", "which_is": "surface O bonded to C of the species", "atoms_like_it_with_itself": 1, "bond_lengths_ang": {"species C": [1.14]}, "height_over_the_clean_face's_outermost_heavy_atom_ang": 1.9, "binding_energy_eV": {"r²SCAN": 532.0, "RPBE": 531.98, "PBEsol": 532.05}, "in_r²SCAN": {"bader_charge_without_and_with_the_hole_e": [-1.09, -0.68], "correction_for_the_hole's_images_already_included_eV": -0.03}}, {"line": "Ir 4f7/2", "atom": "Ir5", "which_is": "surface Ir bonded to 9 Ir, and to C of the species", "atoms_like_it_with_itself": 1, "bond_lengths_ang": {"Ir": "2.72 to 2.83", "species C": [1.85]}, "height_over_the_clean_face's_outermost_heavy_atom_ang": -1.1, "binding_energy_eV": {"r²SCAN": 60.91, "RPBE": 60.89, "PBEsol": 60.87}, "shifts": [{"from": "the substrate's own line", "eV": {"r²SCAN": 0.11, "RPBE": 0.08, "PBEsol": 0.06}, "initial-state_part_in_r²SCAN_eV": -0.25, "final-state_part_in_r²SCAN_eV": 0.36}], "in_r²SCAN": {"bader_charge_without_and_with_the_hole_e": [0.1, -0.06], "correction_for_the_hole's_images_already_included_eV": 0.0}}], "agreement_of_the_functionals": {"shifts_whose_sign_they_agree_on": 3, "shifts_whose_sign_they_disagree_on": 0, "other_shifts_within_0.1_eV_of_zero_in_one_or_more": 1, "their_mean_span": "0.22 eV, or 11% of the shifts' mean size"}, "clean_face's_top_atoms'_binding_energies_in_r²SCAN_eV": ["O bonded to 3 Ir, 0.0 Å deep: 530.22", "Ir bonded to O and 9 Ir, 1.2 Å deep: 60.71", "Ir bonded to 9 Ir, 1.3 Å deep: 60.08", "Ir bonded to 12 Ir, 3.4 Å deep: 60.88"], "structure": {"about": "In Å, with z along the outward normal. The atoms with lines are numbered, and the rest of the species and the slab's nearest atoms follow.", "cell_ang": [[10.844, 0.0, 0.0], [-5.422, 9.391, 0.0], [0.0, 0.0, 20.0]], "atoms": ["F1 0.00 0.00 0.00", "C2 -1.44 -2.41 0.04", "Ir3 -0.04 -0.04 -1.96", "O4 -1.48 -2.45 1.18", "Ir5 -1.40 -2.39 -1.80", "Ir -1.41 0.72 -4.12", "Ir 1.28 0.73 -4.14", "Ir -0.07 -1.62 -4.13", "Ir 1.30 2.28 -2.00", "Ir -1.43 2.28 -1.94", "Ir 2.68 -0.04 -2.01", "Ir 1.32 -2.43 -2.01", "Ir -2.77 -0.01 -1.94", "Ir -2.83 -4.73 -1.92", "Ir -0.01 -4.75 -1.93", "Ir -4.15 -2.46 -1.92", "Ir -1.41 -3.96 -4.16", "Ir -2.76 -1.62 -4.16", "O -1.43 -5.53 -0.69", "O -4.15 -0.85 -0.69"]}, "run_times": ["the ground state of a slab in VASP, in PBEsol and then RPBE and then r²SCAN (70 atoms): 1,816 s on 16 vCPUs (AMD EPYC).", "a core hole of a slab in VASP, in PBEsol and then RPBE and then r²SCAN, 5 runs (70 atoms): 1,638 to 1,990 s each on 16 vCPUs (AMD EPYC, Intel Xeon)."]}